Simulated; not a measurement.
{"formula": "Cu3Fe4V6O24", "space_group": "P1", "property": "band gap and magnetic moments under pressure", "method": {"name": "r²SCAN+U (U = 2.5 eV on Fe and 1 eV on V), from cells of slightly less and more volume with the shape and atoms relaxed, at 0 K", "program": "dft", "known_error": "In our tests of r²SCAN on nine mostly stiff crystals without moments, the gap's dE/d ln V was on average 1.0 eV from the measured one and its dE/dP 7 meV per GPa, though a soft crystal's error per GPa can be many times that, and those tests say nothing of a magnet's slopes."}, "notes": ["The remaining notes are on the crystal's structure and ground state.", "r²SCAN+U can choose the wrong magnetic order, or give one to a crystal that really has none."], "caution": "Some of these results are doubtful; see the notes after them.", "values": {"gap_slope_with_pressure_meV_per_GPa": null, "gap_slope_with_log_volume_eV": null, "least_direct_gap_slope_with_log_volume_eV": null, "log_moment_slope_with_log_volume": null, "hydrostatic_bulk_modulus_GPa": null}, "structure": {"cell": {"a": 6.576, "b": 8.023, "c": 9.761, "alpha": 106.26, "beta": 103.54, "gamma": 102.26}, "sites": [["Cu", "1a", 0, 0, 0], ["Cu", "1a", 0.272, 0.7817, 0.2792], ["Cu", "1a", 0.7189, 0.2016, 0.7041], ["Fe", "1a", 0.048, 0.7075, 0.5144], ["Fe", "1a", 0.3857, 0.4454, 0.1114], ["Fe", "1a", 0.6251, 0.5515, 0.8929], ["Fe", "1a", 0.9627, 0.2984, 0.4951], ["V", "1a", 0.114, 0.6066, 0.8424], ["V", "1a", 0.2241, 0.156, 0.7733], ["V", "1a", 0.4193, 0.2362, 0.3856], ["V", "1a", 0.5957, 0.7736, 0.6282], ["V", "1a", 0.7835, 0.8464, 0.2328], ["V", "1a", 0.8958, 0.3962, 0.1679], ["O", "1a", 0.0066, 0.2111, 0.671], ["O", "1a", 0.0801, 0.5614, 0.6517], ["O", "1a", 0.1338, 0.5212, 0.1556], ["O", "1a", 0.1364, 0.8225, 0.9278], ["O", "1a", 0.1861, 0.9394, 0.6891], ["O", "1a", 0.211, 0.1916, 0.9577], ["O", "1a", 0.242, 0.2882, 0.478], ["O", "1a", 0.3189, 0.0168, 0.2723], ["O", "1a", 0.3354, 0.537, 0.9272], ["O", "1a", 0.3476, 0.742, 0.4977], ["O", "1a", 0.4475, 0.3633, 0.2733], ["O", "1a", 0.4787, 0.2689, 0.7698], ["O", "1a", 0.5281, 0.7287, 0.2298], ["O", "1a", 0.568, 0.6356, 0.7322], ["O", "1a", 0.6685, 0.2757, 0.5219], ["O", "1a", 0.6743, 0.4592, 0.0767], ["O", "1a", 0.7062, 0.9897, 0.7546], ["O", "1a", 0.7697, 0.7263, 0.5302], ["O", "1a", 0.7961, 0.8114, 0.0486], ["O", "1a", 0.8229, 0.0627, 0.3232], ["O", "1a", 0.8771, 0.1816, 0.0857], ["O", "1a", 0.8824, 0.4814, 0.8576], ["O", "1a", 0.9266, 0.4431, 0.3578], ["O", "1a", 0.9977, 0.7821, 0.3294]], "relaxed_in": "r²SCAN+U (U = 2.5 eV on Fe and 1 eV on V)", "starting_structure": "a measured one from the Crystallography Open Database"}, "ground_state": {"method": "r²SCAN+U", "program": "dft", "energy_above_hull_meV_per_atom": 0, "band_gap_eV": 1.18, "magnetic_order": "ferrimagnetic", "kind_of_order_is_decided_in_this_method": false}, "notes_on_the_results": {"notes": ["Under pressure the structure rearranges, with atoms moving by up to 0.17 Å, so the numbers that follow may be far off, and don't count as results. With 2% less and more volume (steps of 0.02 in ln V), and the shape and atoms relaxed, in the same magnetic order, the pressure changes by +1.96 and −1.74 GPa, which is a bulk modulus of 92.7 GPa. Each 1% of volume changes a by 0.16%, b by 0.35% and c by 0.38%, and the angles too. The r²SCAN+U gap changes by +58 meV when squeezed and by −141 meV when stretched. Those make no single slope. The squeezed side alone gives a dE/d ln V of −2.92 eV and the stretched side −7.05, and neither counts as a result. The least direct gap changes by +64 meV when squeezed and by −154 meV when stretched. Those make no single slope. The squeezed side alone gives a dE/d ln V of −3.22 eV and the stretched side −7.68, and neither counts as a result. The integral of the spin density's size, which is 0.60 μB per atom, changes by −0.18% when squeezed and by +0.05% when stretched, so d ln m/d ln V is 0.06. The net moment doesn't change.", "The remaining notes are on the crystal's structure and ground state.", "The crystal's relaxation began in space group P-1 with 37 atoms in the primitive cell, and didn't keep that symmetry.", "The magnetic order is undecided, since the lowest states are too close to rank with confidence.", "The gap depends on the order: in r²SCAN+U and on the same k-points, another state, with opposed spins and no net moment, has a gap that is 0.15 eV narrower.", "The crystal has moments on Cu, which has no U, and in our tests on such compounds the gap in r²SCAN+U was typically a third of HSE06's."]}, "run_times": {"this_property": ["r²SCAN+U relaxation in a fixed cell, 11 runs (37 atoms, 96 k-points, spin-polarised): from 3.7 min (2 steps) to 12 min (9 steps) on 16 vCPUs (AMD EPYC), summing to 1.7 h.", "r²SCAN+U single point with band energies, 3 runs (37 atoms, 96 k-points, bands at 77 k-points, spin-polarised): 2.7 to 3.6 min each on 16 vCPUs (AMD EPYC), summing to 9.6 min.", "Together these used 29 vCPU-hours."]}}